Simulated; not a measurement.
{"subject": "Segregation of Ti to the coincidence interface of Rh(111) with Si-terminated 3C-SiC(111)", "series": ["Guests at the coincidence interface of Rh(111) with Si-terminated 3C-SiC(111), in which the guest changes", "Ti at the interfaces of Rh (fcc), in which the other material or the faces that meet changes"], "method": "Plane-wave PAW r²SCAN, at a cutoff of 450 eV, with no spin–orbit coupling, zero-point energy or entropy. The periodic cell has 156 sites and one guest for every 0.75 nm² of the interface, 9.3 Å from its images. Its size is fixed, and its second interface, whose atoms are held, is 15.2 Å away across the Rh. The learned potential PET-MAD proposed forms at the interface from 19 starts. r²SCAN relaxed 4 of those forms, mostly the likeliest to be lowest. The perfect crystal, in a cell of 108 sites, was searched likewise. The starts had the guest both on sites and in holes, and an atom that it replaces goes to the perfect crystal. A guest beside a vacancy wasn't tried, and a large one may lie lower there. Nor was it tried on the sites of the SiC or inside that, where it may lie lower. Relaxations ran to 0.015 eV/Å, looser than the program's default, on 6 k-points with a Gaussian smearing of 0.25 eV. Each energy is a single point on 33 k-points, at a smearing of 0.15 eV, with a search for lower electronic states, extrapolated to no smearing. In those the program solves a few k-points and interpolates to the rest, which isn't its default, and the search's trials take a coarser mesh. The other cells' meshes are about as dense. The other methods are such single points on r²SCAN's lowest structures, scaled to their own volume of Rh: PBEsol (390 eV, lengths × 0.9943) and RPBE (390 eV, lengths × 1.0142). Neighbours are an element's atoms up to 1.25 times as far as its nearest. A segregation energy is a form's energy less that of the guest's lowest form in the perfect crystal, so a negative one means that the interface binds it. Whether the guest would dissolve or precipitate isn't tested.", "known_errors": "In our tests on 6 cases at interfaces, twice the area moved the lowest segregation energy by 0.04 eV on average (8% of the mean size, and at most 0.11 eV), and the change in the work of separation by 0.07 eV on average (8% of the mean size, and at most 0.18 eV). Harder searches on other potentials found a form over 0.05 eV lower, in the bulk or at the interface, in none of 20 random cases, and on the faces in 4 of 20. None of those tests had a compound wire or SiO2. ", "lab_check": "Too few measurements could be compared to pass or fail our segregation energies at interfaces. Against the only one, a loosely measured enthalpy at Al's interface with Al₂O₃, r²SCAN bound the guest too weakly, by 57% of the measured size.", "clean_interface": {"method": "r²SCAN", "surface_cells_of_wire_and_partner": [4, 3], "angle_between_their_shortest_lattice_vectors_deg": 30.0, "wire_strain_percent": 0, "partner_principal_strains_percent": [0.7, 0.7], "wire_thickness_A": 15.2, "partner_thickness_A": 10.2, "wire_atoms_in_a_full_layer": 12, "wire_atoms_added_at_the_interface": 0, "wires_outer_layers": [{"atoms": 12, "spacing_from_the_partners_first_layer_A": 2.18}], "pairs_across_the_interface": {"Rh-C": {"shortest_A": 2.6, "within_2.62_A": {"pairs_per_nm2": 4.0, "mean_A": 2.6}}, "Rh-Si": {"shortest_A": 2.37, "within_3.04_A": {"pairs_per_nm2": 24.0, "mean_A": 2.56}}}, "work_of_separation_J_m2": 4.39, "work_of_parting_one_layer_within_the_wire_J_m2": 3.78, "found_by": "learned potentials' searches over translations and the number of the wire's atoms, with the lowest forms relaxed in r²SCAN. The orientation and termination were chosen, and the interface was kept sharp."}, "in_the_perfect_crystal": [{"form": "in place of Rh", "r²SCAN": {"site_without_the_guest": {"neighbours": "12 Rh at a mean 2.69 Å", "Voronoi_volume_A3": 13.7}, "guest_to_neighbours_A": {"Rh": [2.67, 2.68, 2.68, 2.68, 2.68, 2.68, 2.68, 2.68, 2.68, 2.68, 2.68, 2.68]}, "guest_Voronoi_volume_A3": 13.5, "largest_move_of_the_host_A": 0.03, "guest_Bader_charge_e": 1.55, "guest_Hirshfeld_moment_muB": 0.0}, "PBEsol": {"guest_Hirshfeld_moment_muB": 0.0}, "RPBE": {"guest_Hirshfeld_moment_muB": 0.0}}], "at_the_interface": [{"form": "in place of Rh, 3.3 Å from the plane", "such_places_per_nm2": 11.99, "r²SCAN": {"site_without_the_guest": {"neighbours": "12 Rh at a mean 2.69 Å", "Voronoi_volume_A3": 13.8}, "guest_to_neighbours_A": {"Rh": [2.62, 2.63, 2.65, 2.65, 2.68, 2.69, 2.69, 2.7, 2.7, 2.7, 2.72, 2.73]}, "guest_Voronoi_volume_A3": 13.6, "largest_move_of_the_host_A": 0.05, "guest_Bader_charge_e": 1.55, "guest_Hirshfeld_moment_muB": 0.0, "segregation_energy_eV": -0.11}, "PBEsol": {"guest_Hirshfeld_moment_muB": 0.0}, "RPBE": {"guest_Hirshfeld_moment_muB": 0.0}}, {"form": "in place of Rh, 3.3 Å from the plane (the tightest site)", "such_places_per_nm2": 4.0, "r²SCAN": {"site_without_the_guest": {"neighbours": "12 Rh at a mean 2.68 Å", "Voronoi_volume_A3": 13.6}, "guest_to_neighbours_A": {"Rh": [2.63, 2.63, 2.63, 2.66, 2.66, 2.66, 2.68, 2.68, 2.68, 2.72, 2.72, 2.73]}, "guest_Voronoi_volume_A3": 13.5, "largest_move_of_the_host_A": 0.04, "guest_Bader_charge_e": 1.55, "guest_Hirshfeld_moment_muB": 0.0, "segregation_energy_eV": -0.05}}, {"form": "in place of Rh, 1.0 Å from the plane", "such_places_per_nm2": 4.0, "r²SCAN": {"site_without_the_guest": {"neighbours": "1 C at a mean 2.60 Å, 9 Rh at a mean 2.72 Å and 3 Si at a mean 2.76 Å", "Voronoi_volume_A3": 14.1}, "guest_to_neighbours_A": {"C": [2.62], "Rh": [2.63, 2.64, 2.64, 2.71, 2.71, 2.71, 2.71, 2.71, 2.72], "Si": [2.85, 2.85, 2.85]}, "guest_Voronoi_volume_A3": 14.0, "largest_move_of_the_host_A": 0.09, "guest_Bader_charge_e": 1.56, "guest_Hirshfeld_moment_muB": 0.0, "segregation_energy_eV": -0.02}}, {"form": "in place of Rh, 1.1 Å from the plane (the roomiest site)", "such_places_per_nm2": 11.99, "r²SCAN": {"site_without_the_guest": {"neighbours": "1 Si at a mean 2.37 Å and 9 Rh at a mean 2.68 Å", "Voronoi_volume_A3": 14.1}, "guest_to_neighbours_A": {"Rh": [2.49, 2.52, 2.53, 2.62, 2.65, 2.65, 2.67, 2.74, 2.77], "Si": [2.76, 3.29, 3.3]}, "guest_Voronoi_volume_A3": 14.2, "largest_move_of_the_host_A": 0.35, "guest_Bader_charge_e": 1.5, "guest_Hirshfeld_moment_muB": 0.0, "segregation_energy_eV": 1.01}}], "lowest_form": {"segregation_energy_eV": {"r²SCAN": -0.11, "PBEsol": -0.13, "RPBE": -0.11}, "agreement": "The methods agree on the sign. In r²SCAN, PBEsol and RPBE the interface binds the guest. They span 0.02 eV, or 15% of the largest."}, "cohesion": {"method": "The cell is parted between its two materials by 13 Å of vacuum, with a dipole correction, and relaxed. The change in the work of separation is the guest's energy on the faces less that in its lowest form at the interface (Rice and Wang's measure), so a positive one strengthens it and a negative one embrittles it. This is ideal brittle parting, with no plasticity, and it matters only as far as the guest gathers there. r²SCAN relaxed 2 of the potential's forms on the faces. The two materials stay joined at the cell's second interface.", "lab_check": "This sort missed its lab check, of the sign of a guest's effect on adhesion. With the guest in the lowest form that counted on either face, r²SCAN (in some cases r²SCAN+rVV10) had the right sign in 12 of 13 cases where it lowers a measured adhesion, and in 6 of 11 where it raises one (3 of 11 before we found values on oxides' faces unsound, and stopped counting them). With the guest kept on the wire's face those were 9 of 13 and 9 of 11. Most of the measurements are loose, and a bare face can be far more reactive than a real one.", "doubts": ["Some of these results are doubtful; see the notes after them."], "with_the_guest_on_the_face_of_the_wire": {"form": "in place of Rh, 2.1 Å beneath the outermost plane of the face of Rh", "r²SCAN": {"site_without_the_guest": {"neighbours": "12 Rh at a mean 2.68 Å", "Voronoi_volume_A3": 13.5}, "guest_to_neighbours_A": {"Rh": [2.58, 2.59, 2.59, 2.66, 2.66, 2.66, 2.66, 2.66, 2.66, 2.74, 2.74, 2.74]}, "guest_Voronoi_volume_A3": 13.3, "largest_move_of_the_host_A": 0.03, "guest_Bader_charge_e": 1.57, "guest_Hirshfeld_moment_muB": 0.02, "change_in_work_function_eV": -0.06, "segregation_energy_eV": -0.43}, "PBEsol": {"guest_Hirshfeld_moment_muB": 0.0}, "RPBE": {"guest_Hirshfeld_moment_muB": 0.0}, "change_in_work_of_separation_eV_per_guest": {"r²SCAN": -0.31, "PBEsol": -0.29, "RPBE": -0.29}, "at_this_coverage": {"r²SCAN": {"J_m2": -0.07, "percent_of_the_clean_work": -1.5}}, "agreement": "The methods agree on the sign. In r²SCAN, PBEsol and RPBE it lowers the work of separation of the interface. They span 0.02 eV, or 6% of the largest."}, "with_the_guest_on_the_face_of_the_other_material": {"form": "added, 1.7 Å beyond the outermost plane of the face of SiC", "r²SCAN": {"guest_to_neighbours_A": {"C": [2.37], "Si": [2.45, 2.49, 2.49]}, "largest_move_of_the_host_A": 0.05, "guest_Bader_charge_e": 1.04, "guest_Hirshfeld_moment_muB": 0.9, "change_in_work_function_eV": -1.4, "segregation_energy_eV": 2.36}, "PBEsol": {"guest_Hirshfeld_moment_muB": 0.63}, "RPBE": {"guest_Hirshfeld_moment_muB": 0.76}, "change_in_work_of_separation_eV_per_guest": {"r²SCAN": 2.47, "PBEsol": 2.26}, "at_this_coverage": {"r²SCAN": {"J_m2": 0.53, "percent_of_the_clean_work": 12.0}}}, "notes_on_the_results": {"doubts": ["In r²SCAN, PBEsol and RPBE, on the faces, the cell without the guest is magnetic, and the guest can change its moments.", "The clean Rh parts more easily within itself, so this isn't where the joint would break, and its own atoms may also gain by staying on the other face."]}}, "structure": {"about": "The lowest form at the interface, relaxed in r²SCAN, in Å, from the guest outwards. The interface is normal to z.", "cell": [[8.062, 4.654, 0.0], [-8.062, 4.654, 0.0], [0.0, 0.0, 25.422]], "atoms": "Ti 0.00 0.00 0.00; Rh -0.02 1.52 2.13; Rh 2.63 -0.03 -0.05; Rh 1.30 2.30 -0.09; Rh 1.29 -2.31 -0.06; Rh -1.39 -0.81 2.13; Rh -1.38 2.31 -0.05; Rh 1.30 0.75 -2.23; Rh -1.37 -2.32 -0.09; Rh 1.30 -0.79 2.23; Rh -2.70 -0.03 -0.04; Rh -1.37 0.76 -2.22; Rh -0.04 -1.55 -2.24; Rh 2.65 1.55 2.11; Rh -0.03 -3.09 2.11; Rh -2.70 1.55 2.12; Rh 2.64 -1.57 -2.24; Rh -0.04 3.08 -2.24; Rh -2.73 -1.57 -2.24; Si 0.39 0.80 4.34; Rh 3.98 -0.80 2.12; Rh 1.29 3.87 2.11; Rh 3.99 2.33 -0.04; Rh -0.04 4.63 -0.05; Rh 3.99 0.76 -2.22; Rh 4.00 -2.34 -0.08; Rh 2.65 3.10 -2.24; Rh 1.31 -3.89 -2.22; Rh 1.31 -0.79 -4.44; Rh -0.03 1.54 -4.43; Rh -4.05 0.76 -2.24; Rh -1.37 -0.79 -4.44; Rh -4.07 -0.79 2.31; Si -2.23 -0.77 4.35; Si 0.39 -2.38 4.33; C 1.31 -0.79 4.90; C -1.38 0.77 5.04; Rh 5.36 -0.01 -0.04; Rh -5.38 -0.01 -0.04; Si -2.30 2.27 4.34; Rh 2.67 1.54 -4.46; Si 3.16 -0.79 4.34; Rh -0.03 -3.13 -4.46; Rh -2.73 1.54 -4.46; C 1.31 2.31 5.03; C -1.38 -2.33 5.03; Si 3.07 2.26 4.33; Si 0.47 3.87 4.33; Rh 5.35 1.52 2.11; Rh -5.39 1.52 2.11; Rh 5.33 -1.56 -2.24; Rh 4.00 -0.78 -4.43; Rh 1.31 3.86 -4.44; Rh 2.65 -3.11 -4.43; Rh -4.06 -0.79 -4.43; C -4.07 -0.79 4.88; C 4.00 0.76 5.03; C 1.31 -3.89 5.03; Rh -0.03 -0.01 -6.64; Si -4.99 0.81 4.33; C 4.00 -2.34 5.03; Si 1.31 -0.79 6.85; Si -1.38 0.76 6.90; Rh 6.68 -0.78 2.26; Rh 6.70 0.76 -2.25; Rh 5.34 1.54 -4.44; Rh 1.31 2.31 -6.62; Rh -1.38 -2.34 -6.62; Rh 2.66 -0.01 -6.65; Rh 1.31 -2.34 -6.65; Rh -1.38 2.31 -6.64; Rh -2.72 -0.01 -6.65; Si 5.76 0.81 4.33; Si 1.31 2.31 6.90; Si -1.38 -2.34 6.90; C -0.47 -0.79 7.50; C 2.20 0.75 7.50; C -0.49 2.33 7.50; Si -4.07 -0.79 6.85; Si 4.00 0.76 6.90; Si 1.31 -3.89 6.90; Rh 6.68 -0.79 -4.43; Rh 4.00 -2.34 -6.61; Rh 4.00 2.31 -6.64; C 2.20 -2.33 7.50; C -3.18 0.75 7.50; Si 4.00 -2.34 6.90; C 6.68 -0.79 4.88; C -0.49 -3.90 7.50; C -3.18 -2.33 7.50; Rh 5.34 -0.01 -6.64; Rh -5.41 -0.01 -6.64; Rh 1.30 0.77 -8.81; Rh -0.04 -1.58 -8.81; C 4.90 -0.79 7.50; Rh -1.38 0.76 -8.87; Rh -0.02 3.09 -8.81; Rh 2.67 -1.57 -8.81; Rh -2.71 -1.57 -8.81; Si -0.47 -0.79 9.39; C -5.85 -0.79 7.50; Si 6.68 -0.79 6.85; Si 2.20 0.75 9.39; Si -0.49 2.32 9.39; Rh 2.64 3.08 -8.81; Rh -4.07 0.78 -8.81; Rh 4.00 0.76 -8.87; Rh 1.31 -3.89 -8.87; Si 2.20 -2.33 9.39; Si -3.17 0.75 9.39; C 0.41 0.77 10.01; Si -0.49 -3.90 9.39; Si -3.17 -2.33 9.39; C 0.41 -2.35 10.01; C -2.26 -0.79 10.01; Rh 5.33 -1.58 -8.81; Rh 8.03 -0.01 -6.64; C 3.12 -0.79 10.01; C -2.28 2.30 10.01; Si 4.90 -0.79 9.39; C 3.09 2.30 10.01; C 0.43 3.86 10.01; Rh 1.31 -0.79 -10.96; Rh 6.68 0.77 -8.81; Si -5.85 -0.79 9.39; Rh -0.04 1.52 -11.03; Rh -1.39 -0.78 -11.03; C -4.97 0.77 10.01; Rh 2.67 1.54 -11.03; Rh -2.71 1.54 -11.03; Rh -0.02 -3.12 -11.03; C 5.78 0.77 10.01; Rh -4.06 -0.79 -10.96; Rh 3.99 -0.78 -11.03; Rh 1.30 3.88 -11.03; Si 0.42 0.76 11.91; Si 0.41 -2.34 11.91; Si -2.28 -0.79 11.91; Si 3.10 -0.79 11.91; Rh 5.33 1.52 -11.03; Si -2.27 2.32 11.91; Rh -5.41 1.52 -11.03; C 1.31 -0.79 12.40; Si 3.10 2.32 11.91; Si 0.41 3.86 11.91; C -1.38 0.76 12.54; C 1.31 2.31 12.55; C -1.38 -2.34 12.55; Rh 6.68 -0.79 -10.96; Si -4.96 0.76 11.91; C -4.06 -0.79 12.40; C 4.00 0.76 12.54; C 1.31 -3.89 12.54; Si 5.79 0.76 11.91; C 4.00 -2.34 12.55; C 6.68 -0.79 12.40"}, "run_times": ["relaxations with the learned potential PET-MAD, which propose the guest's sites, 3 runs (108 to 156 atoms): 91 to 275 s each on 16 vCPUs (AMD EPYC, Intel Xeon).", "r²SCAN relaxation, 10 runs (108 to 156 atoms): 90 to 636 s each on 8 vCPUs (AMD EPYC, Intel Xeon).", "r²SCAN single point, with a search for lower electronic states, in the DFT code, 3 runs (108 to 156 atoms): 33 to 193 s each on one H200.", "PBEsol stresses of the perfect crystal, for its lattice, in the DFT code (1 atoms): 6 s on 16 vCPUs (AMD EPYC).", "PBEsol single point, with a search for lower electronic states, in the DFT code, 2 runs (108 to 156 atoms): 99 to 584 s each on 16 vCPUs (AMD EPYC, Intel Xeon).", "PBEsol single point, with a search for lower electronic states, in the DFT code, 3 runs (108 to 156 atoms): 22 to 37 s each on one H200.", "RPBE stresses of the perfect crystal, for its lattice, in the DFT code (1 atoms): 5 s on 16 vCPUs (AMD EPYC).", "RPBE single point, with a search for lower electronic states, in the DFT code, 2 runs (108 to 156 atoms): 374 to 976 s each on 16 vCPUs (Intel Xeon).", "RPBE single point, with a search for lower electronic states, in the DFT code, 3 runs (108 to 156 atoms): 19 to 42 s each on one H200.", "r²SCAN single point, with a search for lower electronic states, in the DFT code, 5 runs (156 atoms): 751 to 2,404 s each on 16 vCPUs (AMD EPYC, Intel Xeon).", "r²SCAN relaxation (156 atoms): 37 s on one H200.", "r²SCAN relaxation, 3 runs (156 to 157 atoms): 849 to 1,650 s each on 16 vCPUs (AMD EPYC, Intel Xeon).", "r²SCAN single point, with a search for lower electronic states, in the DFT code, 2 runs (156 to 157 atoms): 124 to 125 s each on one H100.", "PBEsol single point, with a search for lower electronic states, in the DFT code, 2 runs (156 to 157 atoms): 65 to 69 s each on one H100.", "RPBE single point, with a search for lower electronic states, in the DFT code, 2 runs (156 to 157 atoms): 68 to 75 s each on one H100."]}